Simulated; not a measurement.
{"formula": "UIBr6", "space_group": "C2/m", "property": "effective masses", "method": {"name": "r²SCAN+rVV10 without spin–orbit coupling or phonons, as the bare bands' conductivity masses, averaged over each edge's carriers at 300 K", "program": "The DFT code and BoltzTraP2 26.3.1", "known_error": "We have no test on magnets or on bands as narrow as its holes', whose masses depend strongly on the functional, and whose real carriers often hop as small polarons."}, "notes": ["A carrier's mass is the harmonic mean over directions.", "The distance to the next band is the least at one k-point, among the states within 0.1 eV of the edge.", "A density-of-states mass is that of one band with both spins which would hold as many carriers.", "The moments are held in their order, which a real crystal may have lost at 300 K. Another order, even of nearly the same energy, can halve or double a heavy mass.", "Values are capped at 50 mₑ. A heavier mass is only rough, and the interpolation's noise can make it far too light.", "In reality an actinide's 5f bands are much changed by spin–orbit coupling and by correlation, which are left out, so the figures for any edge that is made of them are only a rough guide.", "Coordinates of k are in the reciprocal axes of the conventional cell.", "The remaining notes are on the crystal's structure and ground state.", "A partly filled 5f shell has several states in r²SCAN, and a calculation can end in one that is up to 0.1 eV per atom above the lowest, with another gap and another ranking of the magnetic orders.", "The ground state's moments on uranium are the spins alone, without the orbital moments that spin–orbit coupling brings. The real moments on uranium, and their order, may be quite different, or they may vanish.", "r²SCAN puts the filled 5f levels of uranium too high and the empty ones too low, so the real gap may be much wider than r²SCAN's, as it was by 1.5 to 2 eV in our tests of three dioxides.", "With spin–orbit coupling a gap in r²SCAN+rVV10 is usually too narrow, so it needn't be nearer the real one than the gap without.", "r²SCAN+rVV10 can choose the wrong magnetic order, or give one to a crystal that really has none."], "caution": "Some of these results are doubtful; see the notes after them.", "structure": {"cell": {"a": 6.949, "b": 11.319, "c": 8.538, "beta": 110.48}, "sites": [["U", "2a", 0, 0, 0], ["I", "2d", 0, 0.5, 0.5], ["Br", "4i", 0.4296, 0, 0.1679], ["Br", "8j", 0.0475, 0.1632, 0.7958]], "relaxed_in": "r²SCAN+rVV10", "starting_structure": "a calculated one from the Alexandria database"}, "values": {"electron_mass_mₑ": 2.6, "electron_masses_by_direction_mₑ": {"normal to the ab plane": 1.1, "along a": 4.9, "along b": "over 50"}, "electron_density_of_states_mass_mₑ": 3.5, "effective_density_of_conduction_states_at_300_K_per_cm3": 1.6e+20, "conduction_bottom_at": "near k = (0.5, 0, −0.5)", "distance_to_the_next_conduction_band_of_its_spin_eV": 0.06, "distance_to_the_conduction_bottom_of_the_other_spin_eV": 0.31, "hole_mass_mₑ": "over 50", "hole_masses_by_direction_mₑ": {"along [101]": "over 50", "at 12° from [10−1]": "over 50", "along b": "over 50"}, "hole_density_of_states_mass_mₑ": 17, "effective_density_of_valence_states_at_300_K_per_cm3": 1.7e+21, "valence_top_at": "zone-boundary point k = (0.5, 0.5, −0.5)", "distance_to_the_next_valence_band_of_its_spin_eV": 0.06, "distance_to_the_valence_top_of_the_other_spin_eV": 0.11}, "ground_state": {"method": "r²SCAN+rVV10", "program": "dft", "energy_above_hull_meV_per_atom": 35, "magnetic_order": "ferromagnetic", "kind_of_order_is_decided_in_this_method": false}, "notes_on_the_results": {"notes": ["Electrons, whose edge lies at a point near k = (0.5, 0, −0.5): 1.06 mₑ normal to the ab plane, 4.92 along a and 170 along b, with a harmonic mean of 2.60. Their density-of-states mass, that of one band with both spins which would hold as many carriers as all their valleys do, is 3.50 mₑ. At the edge's own wavevector, the next band of its spin lies 0.18 eV higher. Among the states within 0.1 eV of the edge, that vertical distance falls to about 0.06 eV. The other spin's edge lies about 0.31 eV higher.", "The valence band comes within 0.02 eV of its top at a point near k = (0.5, 0, −0.5) too.", "Holes, whose edge lies at the zone-boundary point k = (0.5, 0.5, −0.5): 84 mₑ along [101], 210 at 12° from [10−1] and 230 along b, with a harmonic mean of 140. Their band comes within 0.02 eV of that edge at a point near k = (0.5, 0, −0.5), where the gap counts as direct. Their density-of-states mass, that of one band with both spins which would hold as many carriers as all their valleys do, is 16.9 mₑ. At the edge's own wavevector, the next band of its spin lies 0.16 eV lower. Among the states within 0.1 eV of the edge, that vertical distance falls to about 0.06 eV. The other spin's edge lies about 0.11 eV lower.", "The gap of these bands, 1.31 eV, is well under HSE06's, 2.27, so their edges may be other states than the real ones, or have other shapes.", "The remaining notes are on the crystal's structure and ground state.", "The magnetic order is undecided, since the lowest states are too close to rank with confidence."]}, "run_times": {"this_property": ["r²SCAN+rVV10 single point with band energies, 6 runs (8 atoms, 144 k-points, spin-polarised): from 14 s (bands at 54 k-points) to 27 s (bands at 320 k-points) on 16 vCPUs, summing to 2.0 min.", "BoltzTraP2, band interpolation and Boltzmann transport (8 atoms, 11 bands, 577 irreducible k-points): 10 s on 4 vCPUs (AMD EPYC).", "Together these used 32 vCPU-minutes."]}}